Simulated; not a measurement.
{"formula": "Ca6As3O", "space_group": "Cmc2_1", "property": "magnetic ground state among collinear orders", "method": {"name": "r²SCAN+rVV10", "program": "dft", "known_error": "On metals with no moment on V to Ni or in an f shell in our tests, it told rightly whether a magnet has a net moment or is an antiferromagnet in 4 of 7, gave moments to 7 of 18 that have no magnetic order, and made weak magnets' moments several times too large. Its competing phases and elements may have used any of our builds. Put on one zero, their energies agreed within 0.13 meV per atom in nine of ten, but about one magnetic run in fifty ended in another state."}, "notes": ["The moments are spins alone, and a site's is that within a sphere whose radius is about 0.4 of its atom's shortest bond.", "A label such as Ca4 counts that element's sites, in the structure's order.", "The polarisation is averaged over about 0.1 eV."], "caution": "Some of these results are doubtful; see the notes after them.", "values": {"magnetic_order": "ferromagnetic", "kind_of_order_is_decided_in_this_method": false, "net_moment_μB_per_formula_unit": 0.7, "magnetisation_T": 0.03, "site_moments_μB": {"Ca4": 0.04}, "spin_polarisation_at_fermi_level_percent": 28, "list_of_orders": [{"order": "parallel spins", "energy_meV_per_magnetic_atom": 0}, {"order": "no moments", "energy_meV_per_magnetic_atom": 12.5}]}, "structure": {"cell": {"a": 11.353, "b": 14.042, "c": 6.805}, "sites": [["Ca", "4a", 0, 0.0452, 0], ["Ca", "4a", 0, 0.2171, 0.4674], ["Ca", "8b", 0.1476, 0.2614, 0.9915], ["Ca", "8b", 0.1566, 0.4811, 0.4576], ["As", "4a", 0, 0.3843, 0.7386], ["As", "8b", 0.1818, 0.1065, 0.6859], ["O", "4a", 0, 0.186, 0.1452]], "relaxed_in": "r²SCAN+rVV10", "starting_structure": "a calculated one from the Alexandria database"}, "ground_state": {"method": "r²SCAN+rVV10", "program": "dft", "energy_above_hull_meV_per_atom": 131}, "notes_on_the_results": {"notes": ["By their coarse meshes of k-points, the list's energies can be several meV off.", "The magnetic order is undecided, since a rougher run with opposed spins, which are slight within the atomic spheres, ended near or below parallel spins and wasn't followed up. The values are for the lowest of the other states. DFT often gives a metal weak moments that the real one lacks, so this one's may not be real.", "No state is clearly lower than this one, of those found from seven collinear starts. The list's distances and energies, per magnetic atom, are from rougher runs with fewer k-points, on the structure relaxed from parallel spins. With the full k-points, and relaxed only where that promised a gain, the best other state lies 12.8 meV per magnetic atom higher. Most of the moment lies outside the spheres of the atoms that count as magnetic, so these energies aren't couplings between those atoms' spins. One rougher run, whose opposed spins are slight within the atomic spheres, ended 1.8 meV per magnetic atom below parallel spins, and isn't counted among the other states. So parallel spins may lead by less or not at all. The atoms that count as magnetic here are 1/3 of the Ca."]}}